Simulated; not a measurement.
{"formula": "SmCrO3", "space_group": "Pnma", "property": "sound speeds, the Debye temperature, and rough estimates of the thermal conductivity", "method": {"name": "Christoffel's equation for sound, starting from the crystal as relaxed in revTPSS", "program": "VASP 6.6.1", "run_in": "revTPSS", "by_quantity": ["Debye temperature, longitudinal speed of sound, transverse speed of sound: revTPSS, from the elastic constants"], "in_general": "The elastic constants, from strained cells in the ground state's own method, give the speeds and the Debye temperature. Cahill's model gives the conductivity of a glass, and Slack's formula a rough one for the crystal, with no scattering calculated and the anharmonicity guessed from Poisson's ratio. In our test on 51 measured crystals, with r²SCAN's elastic constants, Slack's was typically off by a factor of 2.6, either way. The ground state's own program gives the stresses. Our own scripts fit the elastic constants to them, and apply the published formulas.", "caveats": ["Our PAW files hold the 4f electrons of Sm in the core, as those of a trivalent ion, so its 4f moments and levels are left out unless a method treats that shell by name."]}, "values": {"longitudinal_sound_speed_of_a_polycrystal_in_km/s": 6.56, "shear_sound_speed_of_a_polycrystal_in_km/s": 3.54, "Debye_mean_of_the_sound_speeds_in_km/s": 3.93, "highest_sound_speed_in_any_direction_in_km/s": 7.01, "lowest_sound_speed_in_any_direction_in_km/s": 2.74, "acoustic_impedance_of_a_polycrystal_in_MRayl": 48.4, "Debye_temperature_from_the_elastic_constants_in_K": 522, "least_lattice_thermal_conductivity_at_300_K_by_Cahill's_model_in_W/(m_K)": 1.24, "lattice_thermal_conductivity_at_300_K_by_Slack's_formula_in_W/(m_K)": 7.4}, "structure": {"cell": {"a": 5.531, "b": 7.639, "c": 5.337}, "sites": [["Sm", "4c", 0.0574, 0.25, 0.486], ["Cr", "4a", 0, 0, 0], ["O", "4c", 0.4789, 0.25, 0.5865], ["O", "8d", 0.2055, 0.5456, 0.7027]], "relaxed_in": "revTPSS", "starting_structure": "a calculated one from the Materials Project"}, "notes_on_the_results": {"notes": ["Sound, from the elastic constants by VASP's revTPSS: in a polycrystal 6.56 km/s lengthwise and 3.54 in shear, from a bulk modulus of 195 GPa, a shear modulus of 92.4 GPa and a density of 7.37 g/cm³. Its acoustic impedance is 48.4 MRayl.", "The three waves' speeds in km/s are 6.02, 3.99 and 3.78 along a; 7.01, 3.78 and 3.43 along b; 6.35, 3.99 and 3.43 along c. Over all directions they range from 2.74 to 7.01.", "Debye temperature: 522 K, from a mean speed of 3.93 km/s, which is over the single crystal's directions and weights the slowest waves most.", "Cahill's model gives 1.24 W/(m K) at 300 K for the conductivity that its lattice would have as a glass, which is roughly the least that it could have.", "Slack's formula gives 7.4 W/(m K) at 300 K, for 20 atoms in the primitive cell and a Grüneisen parameter of 1.74, which is only guessed from Poisson's ratio, 0.29. No scattering of phonons was calculated."]}, "run_times": {"this_calculation": ["The learned potential PET-OMat, finite-difference Hessian to precondition DFT's relaxation, 7 runs (20 atoms): 11 to 12 s each on 4 vCPUs (AMD EPYC), summing to 83 s.", "VASP, revTPSS relaxation in a fixed cell for the elastic constants, 4 runs (20 atoms, 90 k-points, spin-polarised): from 8.4 min (3 steps) to 17 min (5 steps) on 32 vCPUs, summing to 47 min.", "VASP, revTPSS relaxation in a fixed cell for the elastic constants, 3 runs (20 atoms, 90 k-points, spin-polarised): from 12 min (2 steps) to 14 min (3 steps) on 16 vCPUs, summing to 39 min.", "Together these used 36 vCPU-hours."]}}